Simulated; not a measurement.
{"formula": "Sr2CaO3", "space_group": "P-3m1", "property": "point defect", "of": {"defect": "La on Ca's site"}, "method": {"name": "HSE06 supercell at one k-point, with the atoms held where r²SCAN left them after a search in PBEsol, and corrected for its size", "program": "VASP 6.6.1, with our DFT code for the band gap and the permittivities, and pydefect 0.10.1 for the correction"}, "notes": ["Charges from +1 to −1 were calculated, in a supercell of 54 atoms whose images lie 10.7 Å apart. There, at one mean-value k-point, away from Γ, VASP relaxed nine defect structures with PBEsol, and then, with r²SCAN, the best at each charge that the defect held. A relaxation stops, often at its first step in the second functional, once it is predicted to gain under 4 meV more in the first or 8 meV in the second, and that gain is counted. One that runs out of steps may have up to 50 meV left. The size correction (after Kumagai and Oba) uses a static permittivity of 16.2 to 16.4 by axis.", "Only the nearest neighbours are listed, so longer bonds may be left out.", "The remaining notes are on the crystal's structure and ground state.", "The gap in r²SCAN is typically 20 to 30% too narrow, by our tests."], "caution": "Some of these results are doubtful; see the notes after them.", "structure": {"cell": {"a": 3.561, "c": 8.746}, "sites": [["Sr", "2d", "1/3", "2/3", 0.327], ["Ca", "1a", 0, 0, 0], ["O", "1b", 0, 0, 0.5], ["O", "2d", "1/3", "2/3", 0.8459]], "relaxed_in": "r²SCAN", "starting_structure": "a calculated one from the Open Quantum Materials Database"}, "values": {"host_band_gap_eV": 4.87, "stable_charges": [1, 0], "transition_levels": [{"charges": "+1/0", "above_valence_band_eV": 4.84, "below_conduction_band_eV": 0.03, "kind": "shallow donor"}]}, "ground_state": {"method": "r²SCAN", "program": "our DFT code", "energy_above_hull_meV_per_atom": 25, "magnetic_order": "none"}, "notes_on_the_results": {"notes": ["VASP then ran HSE06 on two of the defect's structures and on the perfect cell, with the atoms held. Those are the states that were stable in r²SCAN or might become so, with any other spin that lay lowest in PBEsol but that neither of the two could hold, and the hybrid hasn't tested any other charge. The valence-band top is the perfect cell's highest level, moved by r²SCAN's step from its k-point to the true top, and the gap of 4.9 eV is HSE06's by our DFT code.", "As the Fermi level rises through the gap, the defect's charge goes from +1 to 0. (+1/0) is shallow: no deeper state of its electron was found, and a hydrogen-like model with a calculated band mass of 0.53 free-electron masses binds it by roughly 0.027 eV. No negative state was found to be stable in the gap.", "Counting from the valence-band top, the study from r²SCAN's energies, in the same gap, has (+1/0) shallow, about 0.027 eV from the conduction-band bottom by a hydrogen-like model.", "At a charge of +1, it has 6 O at 2.45 Å, where Ca had 6 O at 2.46 Å.", "In HSE06 some of the charge is in a band at a charge of 0, so that state is left out.", "Where La has a partly filled d or f shell, its levels are less sure, since its structures and spins come from semilocal functionals, and a hybrid too can misplace such a shell. At a charge of −1 the extra electrons spread widely from each of the search's usual starting structures that settled in PBEsol, whose conduction band lies too low. So three distorted starting structures were relaxed again at a k-point where that band lies 0.39 eV higher. None gave a settled structure with those electrons localised in the gap. A DX centre isn't ruled out.", "These further numbers aren't settled. A state at a charge of 0 isn't counted, since some of the charge is in a band. If it is counted, then by HSE06's own states, at +1 and 0, (+1/0) lies 0.09 eV below the conduction-band bottom. The energy of so spread an electron depends on the cell. At its one k-point, the perfect crystal's lowest empty level lies 0.35 eV above the conduction-band bottom, and the electron gains up to 0.15 eV by exchange with itself.", "A shallow level's depth isn't the hybrid's own, since the model takes its mass and permittivity from the study in r²SCAN. HSE06 often makes so wide a gap too narrow, by a few tenths of an eV or, in the widest, by over 2 eV, so levels may lie further from one edge or both than is given, and one just inside the true gap may be missed."], "on_the_method": {"known_error": "Twenty donors' levels were 0.13 eV from measured ones on average, but the eight deeper than 0.1 eV were 0.3 off and the worst 1.2."}}, "run_times": {"this_property": ["Our DFT code, r²SCAN single point (6 atoms, 144 k-points): 5 s on 4 vCPUs (AMD EPYC).", "Our DFT code, HSE06 single point with band energies (6 atoms, 81 k-points, bands at 1 k-point): 13 s on 16 vCPUs (AMD EPYC).", "Our DFT code, r²SCAN single point with band energies (6 atoms, 243 k-points, bands at 4 k-points): 5 s on 4 vCPUs (AMD EPYC).", "Our DFT code, r²SCAN DFPT Γ-point phonons, permittivity and Born charges with their ground state (6 atoms, 144 k-points, further k-points of its own for the field's response): 26 s on 4 vCPUs (AMD EPYC).", "pydefect, finite-size charge corrections, 9 runs: 2 to 3 s each on 4 vCPUs, summing to 19 s.", "Its runs, timed or not, include those on the perfect crystal, and the semilocal search for the defect's structures."]}}